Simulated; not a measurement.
{"title": "A matched pair for the selective deposition of Ru: Ru(EtCp)₂, with SiMe₂(nBu)(NMe₂) as the inhibitor, on Cu(111) and on SiOCH", "precursor": "Ru(EtCp)₂ [bis(ethylcyclopentadienyl)ruthenium]", "inhibitor": "SiMe₂(nBu)(NMe₂) [butyl(dimethylamino)dimethylsilane]", "co-reactant": "H₂ [hydrogen]", "series": ["Selective deposition: Ru(EtCp)₂ [bis(ethylcyclopentadienyl)ruthenium], after each inhibitor, on two surfaces. The first is bare Cu(111), and the second is methylated amorphous SiO₂ (a model of SiOCH), with 2.8 Si–CH₃ and 1.4 OH per nm²"], "method": "Plane-wave PAW DFT, on periodic slabs. Learned potentials quenched any glass and proposed the poses and paths, and r²SCAN+rVV10 refined the lowest, so it gives the structures, bond lengths and charges. The other functionals' energies are single points on those structures, with hybrids only where the slab has a gap. A lower pose or path may exist, and only a few sorts of first reaction were searched. On a layer those were up to three sorts at what is left of the surface, and one attack on the inhibitor.", "known_errors": "Such calculations failed our test of whether they predict a measured selectivity. A kinetic rule, which we fixed beforehand, turned their energies into a call of growth on one surface, on the other, or with no selectivity. It was right for 22 of 50 published cases (44%), where always saying “no selectivity” is right for 25. Of the 25 selective cases it got 6 and had 3 backwards, and it called 9 of the other 25 selective. Where all the functionals agreed it was right for 19 of 38. On 24 further cases it got 11, as does that same guess. This tests the slabs, the energies and that rule together, and says nothing of any one energy's accuracy. The simpler comparisons of rates that are given here weren't tested themselves, and neither they nor the methods' agreement should be read as a forecast of whether or where a film grows. Each surface is one small, ideal patch, which is taken to stay as it is. A rate is that of the most reactive site that was found, however scarce, so a face with few such sites can seem as reactive as one with many. Steps, grain boundaries, dirt, later reactions, the precursor's decomposition in the gas and the growth of nuclei are left out, so a ratio of first steps' rates isn't a film's selectivity. This method's transition states missed our check against measurements: r²SCAN+rVV10 put 18 of 19, mostly of small molecules on silicon and metals, lower against the gas than experiments do, and was off by 0.38 eV on average (76% of their mean size, or 3.7 decades in a rate at 250 °C), and rev-vdW-DF2 by 0.30 eV (59%). A second check judged r²SCAN+rVV10's mean errors by pass marks that we fixed beforehand. Its measurements are mostly of small molecules, and its desorptions mostly of weakly bound ones, near 200 K. The 55 free-energy barriers to desorption from metals were 22% off, mostly too high, which passes, but is no better than guessing one value for all (rev-vdW-DF2 was 30% off, mostly too low, and misses). Without Au and Ag r²SCAN+rVV10's error is 32%, which would miss. The 31 on bare oxides and graphite were 18% off, which passes (rev-vdW-DF2 was 29% off, and misses). The 20 prefactors of desorption were 1.5 decades off, mostly too high, which only just passes, but is no better than guessing one value for all. The 16 free-energy barriers to a first reaction on metals were 26% off, mostly too low, which misses (rev-vdW-DF2 was 26% off, mostly too low, and misses). The 14 free-energy barriers to a layer's decomposition on metals were 51% off, mostly too high, which misses, and is no better than guessing one value for all (rev-vdW-DF2 was 50% off, and misses). The worst was four times too high, in a perfect layer that left its fragments no free site, and 3 more layers gave no value. The 10 chances that a precursor reacts at a collision were 4.2 decades off, too high in 8, which misses, and is no better than guessing one value for all (rev-vdW-DF2 was 4.0 decades off, too high in 8, and misses). About half of those references are our estimates from the dose that saturates a face, whereas the calculation is for its best site. The 12 chances that H₂ or CH₄ reacts at a collision with a metal were 1.6 decades off, too high in 12, which passes (rev-vdW-DF2 was 1.0 decades off, too high in 10, and passes). The 43 full layers' densities were 27% off, which misses. On metals the outcome was right for 42 of 43 molecules that react on heating, and 18 of 27 that leave whole, which misses. Another 5 of its slowest cases hadn't ended. No rate was checked for a precursor of Mo, Ru or Hf, on a native oxide, or for any precursor on a layer. The SiOCH slab may not be in its lowest form. ", "definitions": "Energies are electronic ones, in eV, with no zero-point term. A binding energy, a top and a reaction energy count from the surface and the molecule apart, and are negative where they lie lower. A reaction's top is its highest saddle, or what stands in for one, and its products may lie higher still. Its barrier is that top above the whole molecule's bound state, as it's given. No barrier was searched between that state and the gas or a path's start, so the desorption barrier is taken as the binding's size. A reaction's values are those of the site where its path was followed, and its product may lie lower at another. A table of the fastest reaction's rates takes each method's own fastest at each temperature. But on a layer each reaction's way in from the gas was followed too, and gives the top where it's the harder step. A layer's loss counts from the intact layer, with any co-reactant apart. It's that of one of the better-held molecules, so a weaker one may go sooner, and the last ones later. A method that has no value for it is given r²SCAN+rVV10's in the fates. Those and the uptakes are a freshly dosed layer's, before any co-reactant. A star marks what is bound to the surface, and ·H a molecule or ligand that has taken up a hydrogen.", "rates": {"about": "Rates are by transition-state theory, from each named method's energies on r²SCAN+rVV10's structures, with a value for each temperature. The spread is the range of the methods' logarithms. rev-vdW-DF2 and optB88-vdW are close kin, so their agreement shows little. Gases are ideal, with their translation, rigid rotation, symmetry number and spin. Calculated vibrations are r²SCAN+rVV10's harmonic ones, of the whole molecule and of the surface's light atoms that it engages. A small imaginary one counts as real, and any under 50 cm⁻¹ is raised to that. Estimated vibrations come from a rule of ours, which turns a gas's rigid motions into soft vibrations and is fitted to calculated ones, so their prefactors are only typical ones. On 919 calculated states, most of them outside that fit, it misses the free energy's thermal part by 12% on average (about 13-fold in a rate at 280 °C), and by far more with bulky ligands, so it's shifted to match a like calculated state where there is one. For a bulky precursor that is bonded or reacting on an insulator's layer, that shift instead comes from fits of ours to how tightly its structure is held, made on about 4,000 calculated states. With each face left out in turn, they miss those states' thermal part by 5% on average (about threefold in a rate at 250 °C). They're less sure in the most crowded states, and at a top that is no saddle. On a conductor's layer the same fits are used, and are less sure, since they were made on insulators. They're corrected there by half of their mean miss on the clean face, for that precursor or else for others. Every site is taken to cover 0.2 nm², to match the calculated one, to ignore its neighbours and to trap each molecule that strikes it while it's empty. Desorption follows from that by detailed balance. “At once” marks a constant over kT/h, about 10¹³ s⁻¹, where this theory fails and no spread is given. A reaction's rate is how fast an unreacted site is converted for good, if that were its only reaction. A product can fall back until its by-product leaves, or until a further step uses it up, which is assumed to take a second. Only the time that a site spends unreacted is counted, so a rate can exceed that step's. A layer's group that leaves as a molecule counts as lost only once it's in the gas. An H atom that splits off an arriving molecule on a metal is assumed not to return. The rate includes the wait for a molecule, so it can't exceed the collisions, and methods that all reach that limit may still differ on the barrier. Tunnelling, other conformers and a weakly bound molecule's free gliding are left out, so the spread isn't the whole error. These are single steps on an ideal face, and not rates of growth.", "celsius": [150, 250, 350], "pressures_Pa": {"precursor": 10, "inhibitor": 100, "co-reactant": 100}}, "surfaces": {"Cu(111)": {"is": "bare Cu(111)", "work_function_eV": {"r²SCAN+rVV10": 4.93}}, "SiOCH": {"is": "methylated amorphous SiO₂ (a model of SiOCH), with 2.8 Si–CH₃ and 1.4 OH per nm²", "note": "This is one patch of 1.5 nm² of one glass, whose sites differ from each other and from other patches'. It has strained small rings, and hollows about 5 Å deep. Its methyls are all on top, where a real low-k film also has them inside, and often pores.", "slab's_band_edges_from_the_vacuum_eV": {"r²SCAN+rVV10": {"highest_filled": -7.73, "lowest_empty": -1.43}, "HSE06-D3(BJ)": {"highest_filled": -8.57, "lowest_empty": -1.24}}}}, "precursor_on_the_clean_surfaces": {"Cu(111)": {"cell": "0.88 nm², 64 atoms before the gas, 4×4 k-points and 510 eV", "whole_molecule": {"held_by": "no bond or hydrogen bond, going by distances", "shortest_distances_Å": {"its H to the face's Cu": 2.29}, "bader_charge_of_the_bound_molecule_e": -0.06, "binding_energy_eV": {"r²SCAN+rVV10": -1.11, "rev-vdW-DF2": -0.88, "optB88-vdW": -1.16, "spread": "0.28 eV (25%)"}, "vibrations": "calculated", "desorption": {"log10_prefactor_per_second_at_250_C": 16.8, "log10_rate_constant_per_second": {"r²SCAN+rVV10": [4.1, 6.6, 8.2], "rev-vdW-DF2": [6.8, 8.8, 10.0], "optB88-vdW": [3.6, 6.1, 7.8], "spread": [3.2, 2.7, 2.2]}}}, "fastest_reaction_by_r²SCAN+rVV10_at_250_C": {"equation": "Ru(EtCp)₂ → C₁₄H₁₇Ru* + H*, by C–H scission", "doubts": ["Some of these results are doubtful; see the notes after them."], "sort": "scission of one of its C–H bonds", "lengths_at_its_top_Å": {"C–H, parting": 1.61}, "bader_charge_of_the_gas's_atoms_at_its_end_e": -0.65, "barrier_eV": {"r²SCAN+rVV10": 1.07, "rev-vdW-DF2": 1.22, "optB88-vdW": 1.33, "spread": "0.26 eV (24%)"}, "top_eV": {"r²SCAN+rVV10": -0.04, "rev-vdW-DF2": 0.34, "optB88-vdW": 0.17, "spread": "0.38 eV"}, "reaction_energy_eV": {"r²SCAN+rVV10": -1.02, "rev-vdW-DF2": -0.47, "optB88-vdW": -0.62, "spread": "0.55 eV (54%)"}, "vibrations": "calculated and estimated", "log10_prefactor_per_second_at_250_C": 12.4, "notes_on_the_results": {"doubts": ["By r²SCAN+rVV10 at 250 °C its H could return within a second, so its rate holds only if that H is carried off.", "On its path the molecule comes near its periodic image, so the values include that contact."]}}, "log10_rate_of_the_fastest_reaction_per_site_per_second": {"r²SCAN+rVV10": [1.4, 1.3, 1.0], "rev-vdW-DF2": [-2.8, -2.4, -2.1], "optB88-vdW": [-1.5, -0.8, -0.7], "spread": [4.2, 3.7, 3.1]}, "other_reactions": [{"equation": "Ru(EtCp)₂ → Ru(EtCp)* + EtCp*", "doubts": ["Its top is the highest structure on the lowest way through all that DFT's search calculated, and may be no true saddle.", "Some of these results are doubtful; see the notes after them."], "r²SCAN+rVV10": {"reaction_energy_eV": -0.8}, "notes_on_the_results": {"doubts": ["At 250 °C its product mostly falls back.", "On its path the molecule comes near its periodic image, so the values include that contact."]}}]}, "SiOCH": {"cell": "1.45 nm², 109 atoms before the gas, 1×1 k-points and 540 eV", "whole_molecule": {"held_by": "no bond or hydrogen bond, going by distances", "shortest_distances_Å": {"its C to the face's H": 2.1}, "bader_charge_of_the_bound_molecule_e": 0.03, "binding_energy_eV": {"r²SCAN+rVV10": -0.84, "rev-vdW-DF2": -0.77, "optB88-vdW": -1.1, "HSE06-D3(BJ)": -0.97, "ωB97M-V": -0.9, "spread": "0.33 eV (39%)"}, "vibrations": "calculated", "desorption": {"log10_prefactor_per_second_at_250_C": 17.3, "log10_rate_constant_per_second": {"r²SCAN+rVV10": [8.6, 10.3, 11.4], "rev-vdW-DF2": [9.3, 10.9, 11.9], "optB88-vdW": [5.5, 7.8, 9.3], "HSE06-D3(BJ)": [7.0, 9.0, 10.3], "ωB97M-V": [7.8, 9.6, 10.8], "spread": [3.8, 3.1, 2.6]}}}, "fastest_reaction_by_r²SCAN+rVV10_at_250_C": {"equation": "O–H* + Ru(EtCp)₂ → O–Ru(EtCp)* + EtCpH", "doubts": ["Some of these results are doubtful; see the notes after them."], "sort": "exchange of its EtCp with the face's O–H", "lengths_at_its_top_Å": {"O–H, parting": 1.24, "H–C, forming": 1.35, "Ru–O, forming": 2.17}, "barrier_eV": {"r²SCAN+rVV10": 2.02, "rev-vdW-DF2": 1.98, "optB88-vdW": 1.91, "HSE06-D3(BJ)": 2.21, "ωB97M-V": 2.35, "spread": "0.44 eV (22%)"}, "top_eV": {"r²SCAN+rVV10": 1.18, "rev-vdW-DF2": 1.2, "optB88-vdW": 0.81, "HSE06-D3(BJ)": 1.24, "ωB97M-V": 1.44, "spread": "0.63 eV (53%)"}, "reaction_energy_with_the_by_product_in_the_gas_eV": {"r²SCAN+rVV10": 1.98, "rev-vdW-DF2": 1.89, "optB88-vdW": 1.57, "HSE06-D3(BJ)": 1.96, "ωB97M-V": 2.02, "spread": "0.45 eV (23%)"}, "desorption_barrier_of_the_by_product_eV": {"r²SCAN+rVV10": 1.73, "rev-vdW-DF2": 1.62, "optB88-vdW": 1.71, "HSE06-D3(BJ)": 1.57, "ωB97M-V": 1.57, "spread": "0.16 eV (9%)"}, "vibrations": "calculated", "log10_prefactor_per_second_at_250_C": 12.2, "notes_on_the_results": {"doubts": ["A stretch of its way has no located saddle, and a higher one may lie there."]}}, "log10_rate_of_the_fastest_reaction_per_site_per_second": {"r²SCAN+rVV10": [-18.6, -14.5, -11.5], "rev-vdW-DF2": [-17.8, -13.6, -10.9], "optB88-vdW": [-13.9, -10.6, -8.3], "HSE06-D3(BJ)": [-18.7, -14.3, -11.4], "ωB97M-V": [-19.5, -15.1, -12.5], "spread": [5.6, 4.5, 4.2]}}}, "inhibitor_on_the_clean_surfaces": {"Cu(111)": {"cell": "1.48 nm², 108 atoms before the gas, 3×3 k-points and 510 eV", "whole_molecule": {"held_by": "1 bond between its N and the face's Cu", "shortest_distances_Å": {"its N to the face's Cu": 2.3}, "its_most_stretched_bond": "Si–N, by 4%", "bader_charge_of_the_bound_molecule_e": -0.01, "binding_energy_eV": {"r²SCAN+rVV10": -1.31, "rev-vdW-DF2": -0.95, "optB88-vdW": -1.15, "spread": "0.36 eV (27%)"}, "vibrations": "calculated", "desorption": {"log10_prefactor_per_second_at_250_C": 19.3, "log10_rate_constant_per_second": {"r²SCAN+rVV10": [4.3, 7.2, 9.1], "rev-vdW-DF2": [8.6, 10.7, 12.0], "optB88-vdW": [6.2, 8.8, 10.4], "spread": [4.3, 3.5, 2.9]}}}, "fastest_reaction_by_r²SCAN+rVV10_at_250_C": {"equation": "SiMe₂(nBu)(NMe₂) → C₈H₂₀NSi* + H*, by C–H scission", "doubts": ["Some of these results are doubtful; see the notes after them."], "sort": "scission of one of its C–H bonds", "lengths_at_its_top_Å": {"C–H, parting": 1.68}, "bader_charge_of_the_gas's_atoms_at_its_end_e": -0.66, "barrier_eV": {"r²SCAN+rVV10": 1.17, "rev-vdW-DF2": 1.28, "optB88-vdW": 1.39, "spread": "0.22 eV (19%)"}, "top_eV": {"r²SCAN+rVV10": -0.14, "rev-vdW-DF2": 0.33, "optB88-vdW": 0.25, "spread": "0.47 eV (336%)"}, "reaction_energy_eV": {"r²SCAN+rVV10": -1.04, "rev-vdW-DF2": -0.41, "optB88-vdW": -0.48, "spread": "0.63 eV (61%)"}, "vibrations": "calculated", "log10_prefactor_per_second_at_250_C": 12.0, "notes_on_the_results": {"doubts": ["By r²SCAN+rVV10 at 250 °C its H could return within a second, so its rate holds only if that H is carried off.", "Another proposed path, which might be lower, came to nothing in DFT.", "Its reaction energy is that of a lower form of the product, to which no way was calculated."]}}, "log10_rate_of_the_fastest_reaction_per_site_per_second": {"r²SCAN+rVV10": [-0.3, 0.1, -0.2], "rev-vdW-DF2": [-4.8, -4.3, -4.0], "optB88-vdW": [-3.9, -3.6, -3.3], "spread": [4.5, 4.4, 3.8]}, "other_reactions": [{"equation": "SiMe₂(nBu)(NMe₂) → SiMe₂(nBu)* + NMe₂*", "r²SCAN+rVV10": {"reaction_energy_eV": -0.8}}]}, "SiOCH": {"cell": "1.45 nm², 109 atoms before the gas, 1×1 k-points and 540 eV", "whole_molecule": {"held_by": "1 hydrogen bond between its N and the face's H", "shortest_distances_Å": {"its N to the face's H": 1.6}, "bader_charge_of_the_bound_molecule_e": 0.1, "binding_energy_eV": {"r²SCAN+rVV10": -1.05, "rev-vdW-DF2": -1.02, "optB88-vdW": -1.32, "HSE06-D3(BJ)": -1.14, "ωB97M-V": -1.05, "spread": "0.30 eV (29%)"}, "vibrations": "calculated", "desorption": {"log10_prefactor_per_second_at_250_C": 19.2, "log10_rate_constant_per_second": {"r²SCAN+rVV10": [7.8, 10.0, 11.4], "rev-vdW-DF2": [8.1, 10.3, 11.7], "optB88-vdW": [4.5, 7.4, 9.2], "HSE06-D3(BJ)": [6.7, 9.1, 10.7], "ωB97M-V": [7.7, 9.9, 11.4], "spread": [3.6, 2.9, 2.5]}}}, "fastest_reaction_by_r²SCAN+rVV10_at_250_C": {"equation": "O–H* + SiMe₂(nBu)(NMe₂) → O–SiMe₂(nBu)* + HNMe₂", "sort": "exchange of its NMe₂ with the face's O–H", "lengths_at_its_top_Å": {"O–H, parting": 1.76, "H–N, forming": 1.04, "Si–O, forming": 2.36}, "barrier_eV": {"r²SCAN+rVV10": 0.58, "rev-vdW-DF2": 0.57, "optB88-vdW": 0.52, "HSE06-D3(BJ)": 0.61, "ωB97M-V": 0.5, "spread": "0.11 eV (19%)"}, "top_eV": {"r²SCAN+rVV10": -0.46, "rev-vdW-DF2": -0.45, "optB88-vdW": -0.8, "HSE06-D3(BJ)": -0.53, "ωB97M-V": -0.56, "spread": "0.35 eV (76%)"}, "reaction_energy_with_the_by_product_in_the_gas_eV": {"r²SCAN+rVV10": -1.28, "rev-vdW-DF2": -1.19, "optB88-vdW": -1.47, "HSE06-D3(BJ)": -1.41, "ωB97M-V": -1.35, "spread": "0.28 eV (22%)"}, "desorption_barrier_of_the_by_product_eV": {"r²SCAN+rVV10": 0.27, "rev-vdW-DF2": 0.26, "optB88-vdW": 0.35, "HSE06-D3(BJ)": 0.3, "ωB97M-V": 0.28, "spread": "0.09 eV (33%)"}, "vibrations": "calculated", "log10_prefactor_per_second_at_250_C": 11.4}, "log10_rate_of_the_fastest_reaction_per_site_per_second": {"r²SCAN+rVV10": [1.1, 0.3, -0.2], "rev-vdW-DF2": [0.9, 0.2, -0.3], "optB88-vdW": [4.2, 3.6, 2.6], "HSE06-D3(BJ)": [1.8, 1.0, 0.4], "ωB97M-V": [2.2, 1.2, 0.6], "spread": [3.3, 3.4, 2.9]}}}, "inhibitor_layers": {"Cu(111)": {"form": "a layer of SiC₈H₂₀N from SiMe₂(nBu)(NMe₂), held by C–Cu and N–Cu bonds (SiMe₂(nBu)(NMe₂) → SiC₈H₂₀N* + ½ H₂)", "molecules_in_the_cell": 2, "molecules_per_nm2": 1.3, "height_Å": 5.4, "bonds_to_the_face": {"C–Cu": {"for_each_molecule": 3.0, "mean_Å": 2.25}, "N–Cu": {"for_each_molecule": 1.0, "mean_Å": 2.27}}, "share_of_the_face_hidden_from_above": 0.78, "widest_opening_from_above_Å": 4.0, "widest_opening_with_one_missing_Å": 6.5, "energy_of_adding_the_first_eV": {"r²SCAN+rVV10": -0.7, "rev-vdW-DF2": -0.22, "optB88-vdW": -0.32, "spread": "0.48 eV (69%)"}, "loss_by_heat": {"equation": "C₈H₂₀NSi* → CH₂* + C₇H₁₈NSi*", "doubts": ["Its top is the highest structure on the lowest way through all that DFT's search calculated, and may be no true saddle.", "Only the scission of one of each molecule's Si–C bonds was searched. Its other bonds may part far sooner.", "Some of these results are doubtful; see the notes after them."], "top_eV": {"r²SCAN+rVV10": 1.42, "rev-vdW-DF2": 1.37, "optB88-vdW": 1.4, "spread": "0.05 eV (4%)"}, "reaction_energy_eV": {"r²SCAN+rVV10": 0.9, "rev-vdW-DF2": 0.94, "optB88-vdW": 1.03, "spread": "0.13 eV (14%)"}, "vibrations": "estimated", "log10_rate_of_crossing_its_top_per_molecule_per_second": {"r²SCAN+rVV10": [-4.0, -0.7, 1.6], "rev-vdW-DF2": [-3.4, -0.2, 2.0], "optB88-vdW": [-3.8, -0.5, 1.8], "spread": [0.6, 0.5, 0.4]}, "notes_on_the_results": {"doubts": ["An approximate top stands in for its transition state, so its rate is rough. By r²SCAN+rVV10 at 250 °C its product mostly falls back, so its rate of crossing is an upper limit on its decomposing by this path.", "Its top has no imaginary vibration among the atoms that were moved, so it's very flat, or needs more of the face to move.", "In C₈H₂₀NSi* → CH₂* + C₇H₁₈NSi* nothing was followed to the gas. Its products were reached by no joined path, and may still lie far above their lowest places. So the molecule may decompose nearly as fast as it crosses that top."]}}}, "SiOCH": {"form": "a layer of SiC₆H₁₅ from SiMe₂(nBu)(NMe₂), held by Si–O bonds, in place of some of the face's H (SiMe₂(nBu)(NMe₂) + H* → SiC₆H₁₅* + C₂H₇N)", "doubts": ["Some of these results are doubtful; see the notes after them."], "molecules_in_the_cell": 1, "molecules_per_nm2": 0.7, "height_Å": 3.4, "bonds_to_the_face": {"Si–O": {"for_each_molecule": 1.0, "mean_Å": 1.65}}, "share_of_the_face_hidden_from_above": 0.32, "widest_opening_from_above_Å": 7.3, "face's_protons_left_in_the_cell": {"O–H": 1}, "energy_of_adding_the_first_eV": {"r²SCAN+rVV10": -1.28, "rev-vdW-DF2": -1.19, "optB88-vdW": -1.47, "HSE06-D3(BJ)": -1.42, "ωB97M-V": -1.35, "spread": "0.28 eV (22%)"}, "loss_by_H₂": {"equation": "C₆H₁₅Si* + H₂ → C₆H₁₆Si + H*", "top_eV": {"r²SCAN+rVV10": 2.55, "rev-vdW-DF2": 2.46, "optB88-vdW": 2.52, "HSE06-D3(BJ)": 2.55, "ωB97M-V": 2.67, "spread": "0.21 eV (8%)"}, "reaction_energy_with_the_by_product_in_the_gas_eV": {"r²SCAN+rVV10": 1.66, "rev-vdW-DF2": 1.58, "optB88-vdW": 1.91, "HSE06-D3(BJ)": 1.71, "ωB97M-V": 1.73, "spread": "0.33 eV (20%)"}, "vibrations": "calculated", "log10_rate_per_molecule_per_second": {"r²SCAN+rVV10": [-27.4, -21.5, -17.5], "rev-vdW-DF2": [-26.3, -20.6, -16.7], "optB88-vdW": [-27.0, -21.2, -17.2], "HSE06-D3(BJ)": [-27.4, -21.5, -17.5], "ωB97M-V": [-28.9, -22.7, -18.5], "spread": [2.6, 2.1, 1.8]}}, "notes_on_the_results": {"doubts": ["The layer that we call full hides 32% of the face, not counting the face's own groups, and has an opening 7.3 Å wide. One more molecule can be added, and only our criterion on its energy stops the layer there."]}}}, "precursor_on_a_full_layer": {"Cu(111)": {"note": "These take the layer as given, though r²SCAN+rVV10 doesn't show it to stay at 350 °C.", "cell": "1.48 nm², with 168 atoms in the slab and its layer, 2×2 k-points and a cutoff of 510 eV", "not_searched": ["The products of scission of its Ru–EtCp bond didn't keep their bonds as DFT relaxed them."], "whole_molecule": {"held_by": "no bond or hydrogen bond, going by distances", "shortest_distances_Å": {"its H to an inhibitor's H": 2.16}, "height_of_its_Ru_above_the_undisturbed_layer's_highest_heavy_atom_Å": 0.9, "bader_charge_of_the_bound_molecule_e": -0.02, "binding_energy_eV": {"r²SCAN+rVV10": -0.89, "rev-vdW-DF2": -0.77, "optB88-vdW": -1.1, "spread": "0.33 eV (37%)"}, "vibrations": "estimated", "desorption": {"log10_prefactor_per_second_at_250_C": 18.2, "log10_rate_constant_per_second": {"r²SCAN+rVV10": [8.9, 10.7, 11.9], "rev-vdW-DF2": [10.4, 11.9, 12.9], "optB88-vdW": [6.4, 8.7, 10.2], "spread": [4.0, 3.2, 2.7]}}}, "fastest_reaction_by_r²SCAN+rVV10_at_250_C": {"equation": "Ru(EtCp)₂ → C₁₄H₁₇Ru* + H*, by C–H scission", "doubts": ["Some of these results are doubtful; see the notes after them."], "sort": "scission of one of its C–H bonds", "lengths_at_its_top_Å": {"C–H, parting": 1.76}, "barrier_eV": {"r²SCAN+rVV10": 1.92, "rev-vdW-DF2": 1.96, "optB88-vdW": 2.01, "spread": "0.09 eV (5%)"}, "top_eV": {"r²SCAN+rVV10": 1.03, "rev-vdW-DF2": 1.19, "optB88-vdW": 0.91, "spread": "0.28 eV (27%)"}, "reaction_energy_eV": {"r²SCAN+rVV10": -0.3, "rev-vdW-DF2": 0.05, "optB88-vdW": -0.2, "spread": "0.35 eV (117%)"}, "vibrations": "estimated", "log10_prefactor_per_second_at_250_C": 13.0, "notes_on_the_results": {"doubts": ["Its saddle wasn't followed down to the reactants and the products."]}}, "log10_rate_of_the_fastest_reaction_per_site_per_second": {"r²SCAN+rVV10": [-12.4, -10.3, -8.9], "rev-vdW-DF2": [-14.4, -11.9, -10.2], "optB88-vdW": [-11.0, -9.2, -7.9], "spread": [3.4, 2.7, 2.3]}, "other_reactions": [{"equation": "[C₈H₂₀NSi]* + Ru(EtCp)₂ → EtCp* + [C₈H₂₀NSi]Ru(EtCp)*, where the inhibitor's group is in square brackets", "doubts": ["Some of these results are doubtful; see the notes after them."], "r²SCAN+rVV10": {"reaction_energy_eV": 1.63}, "notes_on_the_results": {"doubts": ["At 250 °C its product mostly falls back.", "Its saddle wasn't followed down to the reactants and the products."]}}]}, "SiOCH": {"cell": "1.45 nm², with 130 atoms in the slab and its layer, 1×1 k-points and a cutoff of 540 eV", "whole_molecule": {"held_by": "no bond or hydrogen bond, going by distances", "shortest_distances_Å": {"its C to the face's H": 2.58}, "height_of_its_Ru_above_the_undisturbed_layer's_highest_heavy_atom_Å": 0.7, "bader_charge_of_the_bound_molecule_e": 0.02, "binding_energy_eV": {"r²SCAN+rVV10": -0.7, "rev-vdW-DF2": -0.64, "optB88-vdW": -0.9, "HSE06-D3(BJ)": -0.78, "ωB97M-V": -0.79, "spread": "0.26 eV (37%)"}, "vibrations": "estimated", "desorption": {"log10_prefactor_per_second_at_250_C": 18.2, "log10_rate_constant_per_second": {"r²SCAN+rVV10": [11.2, 12.6, "at once"], "rev-vdW-DF2": [12.0, "at once", "at once"], "optB88-vdW": [8.9, 10.7, 11.9], "HSE06-D3(BJ)": [10.3, 11.8, 12.8], "ωB97M-V": [10.1, 11.7, 12.7], "spread": [3.1, null, null]}}}, "fastest_reaction_by_r²SCAN+rVV10_at_250_C": {"equation": "O–H* + Ru(EtCp)₂ → O–Ru(EtCp)* + EtCpH", "sort": "exchange of its EtCp with the face's O–H", "lengths_at_its_top_Å": {"O–H, parting": 1.28, "H–C, forming": 1.34, "Ru–O, forming": 2.15}, "barrier_eV": {"r²SCAN+rVV10": 2.72, "rev-vdW-DF2": 2.68, "optB88-vdW": 2.49, "HSE06-D3(BJ)": 2.92, "ωB97M-V": 2.99, "spread": "0.50 eV (18%)"}, "top_eV": {"r²SCAN+rVV10": 2.02, "rev-vdW-DF2": 2.04, "optB88-vdW": 1.59, "HSE06-D3(BJ)": 2.14, "ωB97M-V": 2.2, "spread": "0.61 eV (30%)"}, "reaction_energy_with_the_by_product_in_the_gas_eV": {"r²SCAN+rVV10": 2.79, "rev-vdW-DF2": 2.75, "optB88-vdW": 2.43, "HSE06-D3(BJ)": 2.8, "ωB97M-V": 2.8, "spread": "0.37 eV (13%)"}, "desorption_barrier_of_the_by_product_eV": {"r²SCAN+rVV10": 1.64, "rev-vdW-DF2": 1.58, "optB88-vdW": 1.73, "HSE06-D3(BJ)": 1.45, "ωB97M-V": 1.53, "spread": "0.28 eV (17%)"}, "vibrations": "estimated", "log10_prefactor_per_second_at_250_C": 12.6}, "log10_rate_of_the_fastest_reaction_per_site_per_second": {"r²SCAN+rVV10": [-28.3, -22.1, -18.1], "rev-vdW-DF2": [-27.9, -21.8, -18.1], "optB88-vdW": [-23.9, -18.7, -15.1], "HSE06-D3(BJ)": [-28.5, -22.4, -18.8], "ωB97M-V": [-28.5, -22.7, -19.2], "spread": [4.6, 4.0, 4.1]}}}, "precursor_on_a_layer_with_one_molecule_missing": {"Cu(111)": {"note": "These take the layer as given, though r²SCAN+rVV10 doesn't show it to stay at 350 °C.", "cell": "1.48 nm², with 138 atoms in the slab and its layer, 2×2 k-points and a cutoff of 510 eV", "not_searched": ["The products of scission of its Ru–EtCp bond didn't keep their bonds as DFT relaxed them."], "whole_molecule": {"held_by": "no bond or hydrogen bond, going by distances", "shortest_distances_Å": {"its H to the face's Cu": 2.71}, "height_of_its_Ru_above_the_undisturbed_layer's_highest_heavy_atom_Å": -0.2, "bader_charge_of_the_bound_molecule_e": -0.07, "binding_energy_eV": {"r²SCAN+rVV10": -1.12, "rev-vdW-DF2": -0.95, "optB88-vdW": -1.23, "spread": "0.28 eV (25%)"}, "vibrations": "estimated", "desorption": {"log10_prefactor_per_second_at_250_C": 18.2, "log10_rate_constant_per_second": {"r²SCAN+rVV10": [6.2, 8.6, 10.1], "rev-vdW-DF2": [8.3, 10.2, 11.5], "optB88-vdW": [4.9, 7.5, 9.2], "spread": [3.4, 2.7, 2.3]}}}, "fastest_reaction_by_r²SCAN+rVV10_at_250_C": {"equation": "Ru(EtCp)₂ → C₁₄H₁₇Ru* + H*, by C–H scission", "doubts": ["Some of these results are doubtful; see the notes after them."], "sort": "scission of one of its C–H bonds", "lengths_at_its_top_Å": {"C–H, parting": 1.72}, "reaction_energy_eV": {"r²SCAN+rVV10": -0.2, "rev-vdW-DF2": 0.31, "optB88-vdW": 0.08, "spread": "0.51 eV (255%)"}, "vibrations": "estimated", "log10_prefactor_per_second_at_250_C": 13.8, "notes_on_the_results": {"doubts": ["By r²SCAN+rVV10 at 250 °C its H could return within a second, so its rate holds only if that H is carried off.", "Its saddle wasn't followed down to the reactants and the products.", "The search moved inhibitors by up to 2.5 Å across the face, and the energies include that. No barrier to those moves was calculated, so the layer may block more than this shows."]}}}, "SiOCH": "The cell holds one molecule, so this is the clean surface."}, "comparison": {"about": "These are calculated steps on ideal slabs, and no forecast of whether or where a film grows, even where the methods agree. A rule that we built on such steps called 22 of 50 published cases of selective deposition rightly (44%), where always saying “no selectivity” gets 25. What follows comes from the same states as the rates above. The precursor's uptake is how often an empty site gains it for at least a second. Where the bound molecule stays that long, every collision is assumed to count, less any that a calculated saddle before that state turns back. Otherwise it's the collisions times the chance of its likeliest reaction that leaves its central atom there. It has a range where a product can fall back or carry that atom off, or where the whole molecule, if it ignored its neighbours, would fill most sites but leaves within a second, as the further step that uses that state up takes a second or no time. Where r²SCAN+rVV10 has a by-product leave within that second, its calculated exit is the further step, and gives no range. By our own criterion the inhibitor stays where a lone molecule takes the layer's form within 100 s at 100 Pa, and then can't return to the gas within a second. A form that loses an H to a metal, or an acidic one to a bare metallic nitride's N or a metal's adsorbed O (whose hop to the metal is assumed), stays instead unless it's over 0.2 eV uphill in free energy, with that H adsorbed or gone as H₂ at 0.1 Pa, and always where we lack the H's energy. The layer is then taken to be complete, unless heat removes one of its molecules, or takes one over the top of a scission on a metal (other than a β hydrogen's), within a second, which may only thin it, and the precursor then has no rate. Nor has it where a form that wouldn't last crosses such a top, or loses one of two fragments other than H, sooner than it returns to the gas. Otherwise, where no form stays the surface is taken to be clean, though a few molecules may still break there, and where only another form does, whose layer wasn't calculated, the precursor has no rate. A layer is full by our own cut-off on what a further molecule gains, and a missing molecule's site is as it was before the inhibitor came. Further bonds, cross-links and reactions of a molecule's leftover ligands are left out, and only a few sorts of loss were searched. A form that has given off a by-product is assumed not to return, though on a hydroxylated oxide it might, by taking a neighbouring OH's proton.", "the_inhibitor's_fate": {"Cu(111)": {"note": "These leave out a possible way of decomposing, which wasn't searched.", "r²SCAN+rVV10": ["stays", "stays only if its by-product can't return", "doesn't stay"], "rev-vdW-DF2": ["doesn't stay", "doesn't stay", "doesn't stay"], "optB88-vdW": ["doesn't stay", "doesn't stay", "doesn't stay"]}, "SiOCH": {"note": "These leave out its decomposition, which has no calculated rate.", "r²SCAN+rVV10": ["stays", "stays", "stays"], "rev-vdW-DF2": ["stays", "stays", "stays"], "optB88-vdW": ["stays", "stays", "stays"], "HSE06-D3(BJ)": ["stays", "stays", "stays"], "ωB97M-V": ["stays", "stays", "stays"]}}, "log10_of_the_precursor's_uptake_on_Cu(111)_over_that_on_SiOCH": {"without the inhibitor": {"r²SCAN+rVV10": ["16.4 to 22.8", 15.8, 12.6], "rev-vdW-DF2": ["12.1 to 15.0", 11.2, 8.9], "optB88-vdW": ["9.4 to 18.1", 9.8, 7.6], "spread": [7.8, 6.0, 5.0]}}, "at_250_C": {"the inhibitor": "By r²SCAN+rVV10, on Cu(111) the inhibitor stays only if its by-product can't return, and on SiOCH it stays. On Cu(111) the layer's form lasts only if the H that it loses is carried off. On Cu(111) heat breaks up a better-held molecule of the layer in very roughly 10^1 s (C₈H₂₀NSi* → CH₂* + C₇H₁₈NSi*, +0.9 eV), though its fragments may rejoin. What that leaves can differ from the calculated gap. On Cu(111) the full layer's free energy is about 0.2 eV a cell above that of the clean face, with its by-product at 0.1 Pa, so it may not fill. On Cu(111) the layer may decompose far sooner than calculated, by a scission that wasn't searched. On Cu(111) no rate is given for the layer's loss by H₂. On SiOCH one more molecule would still lower the free energy, by about 0.2 eV, so a real layer may be denser, and may block better. On SiOCH the layer that we call full hides only 32% of the face, not counting any groups of the face's own. On SiOCH no rate is given for the layer's loss by heat. By rev-vdW-DF2 and optB88-vdW, on Cu(111) it doesn't stay.", "without the inhibitor": "By r²SCAN+rVV10, on Cu(111) the precursor is taken up by reacting (Ru(EtCp)₂ → C₁₄H₁₇Ru* + H*, by C–H scission), at about 10^1 s⁻¹. On Cu(111) that holds only if the H that it loses doesn't return. On SiOCH the precursor is taken up by reacting (O–H* + Ru(EtCp)₂ → O–Ru(EtCp)* + EtCpH), at under 10^-10 s⁻¹. On SiOCH part of that reaction's way has no calculated top, so the rate may be too high. Its calculated uptake is at least tenfold faster on Cu(111) by all 3 methods."}}, "run_times": {"about": "Measured hours of all the calculations that this pair draws on, most of which other records share. A card is a GPU.", "programs": ["dft", "dft", "PET-MAD-S 1.6.0", "dft-python", "simple-dftd3 1.7"], "r²SCAN+rVV10": {"core_hours": 3335.32, "card_hours": 0.04}, "rev-vdW-DF2": {"core_hours": 267.09}, "optB88-vdW": {"core_hours": 196.97}, "HSE06-D3(BJ)": {"core_hours": 58.82, "card_hours": 0.04}, "ωB97M-V": {"core_hours": 165.91, "card_hours": 0.1}, "searches, and other runs": {"core_hours": 686.97, "card_hours": 0.2}}}